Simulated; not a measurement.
{"material": "amorphous Zr₅₆Ti₂₃Al₂₁ oxide", "nominal_atomic_percent": {"Al": 7.25, "O": 65.46, "Ti": 7.94, "Zr": 19.34}, "how_its_cells_were_made": "The learned potential PET-MAD-S 1.6 cooled 6 melts of about 100 atoms (starting temperature 3500 to 4000 K) at 76 to 87 K/ps, with its pressure corrected to DFT's, to 45% of their starting temperature, and then to 300 K in a few ps. VASP, in r²SCAN+rVV10 without spin, then relaxed each glass's atoms and volume at 0 K. Springs kept the hot anions from pairing. So fast a quench leaves more disorder than a real glass has, and the composition may really crystallise or unmix.", "cell": "Number 4 of 6. One cell's values scatter about the glass's.", "atoms_in_the_cell": {"Al": 8, "O": 68, "Ti": 8, "Zr": 20}, "structure": {"method": "A learned potential's quench, last relaxed in r²SCAN+rVV10 by our DFT code.", "cubic_cell_side_angstrom": 10.849, "positions_angstrom": {"Al": [[9.52, 0.69, 7.46], [8.95, 0.48, 4.08], [6.95, 5.66, 9.19], [3.88, 3.77, 3.42], [5.78, 1.11, 4.41], [8.3, 2.87, 5.61], [8.16, 2.46, 8.92], [5.59, 3.14, 9.17]], "O": [[3.17, 4.78, 6.86], [9.01, 0.23, 5.84], [1.59, 6.26, 5.37], [2.61, 10.05, 1.88], [5.16, 2.87, 7.49], [6.42, 1.55, 9.12], [3.82, 8.78, 5.19], [5.83, 6.56, 5.73], [3.31, 1.44, 6.7], [2.37, 9.04, 9.94], [6.61, 2.49, 5.29], [3.44, 6.23, 9.87], [7.97, 8.7, 9.54], [5.0, 4.58, 4.48], [9.25, 2.3, 4.25], [8.82, 2.39, 7.24], [1.86, 8.15, 3.69], [8.59, 6.1, 8.8], [3.8, 1.19, 0.91], [4.44, 3.64, 10.31], [5.81, 9.97, 8.12], [7.17, 3.9, 9.22], [1.99, 10.0, 7.13], [5.83, 10.26, 0.39], [5.43, 0.08, 5.86], [0.42, 1.23, 7.71], [0.65, 0.37, 10.33], [7.96, 4.61, 5.88], [4.41, 8.25, 1.12], [7.26, 0.48, 3.48], [5.53, 5.51, 8.1], [5.74, 5.45, 2.21], [0.51, 4.58, 2.09], [0.32, 9.11, 5.4], [9.97, 9.78, 7.68], [8.78, 0.75, 9.13], [1.67, 7.09, 7.91], [10.67, 9.24, 1.28], [8.27, 4.17, 1.07], [2.26, 0.17, 4.36], [1.95, 2.14, 2.34], [3.47, 4.33, 1.78], [7.64, 8.08, 1.55], [2.11, 6.7, 1.29], [4.86, 10.56, 3.06], [2.28, 4.22, 4.06], [10.46, 7.03, 3.4], [3.86, 0.49, 9.15], [5.88, 8.3, 3.6], [4.09, 7.79, 7.43], [3.84, 6.62, 3.21], [7.56, 8.65, 6.26], [9.49, 6.41, 0.73], [7.65, 6.15, 3.6], [8.37, 10.5, 0.77], [10.64, 4.59, 4.57], [0.43, 5.51, 9.88], [1.11, 2.5, 5.42], [10.48, 0.4, 3.06], [4.4, 2.09, 3.64], [9.76, 7.13, 6.35], [9.73, 3.15, 9.59], [6.27, 6.2, 10.71], [9.0, 9.38, 4.03], [0.35, 4.45, 7.37], [1.59, 3.06, 9.78], [10.27, 2.44, 1.43], [10.74, 8.11, 9.53]], "Ti": [[4.86, 0.88, 7.68], [0.35, 2.96, 8.53], [1.85, 0.86, 6.05], [5.69, 6.44, 3.93], [3.73, 6.18, 8.03], [3.14, 0.8, 2.83], [1.65, 4.46, 5.88], [9.27, 9.12, 6.0]], "Zr": [[5.87, 4.37, 6.22], [6.71, 9.75, 2.23], [10.39, 6.35, 8.17], [4.33, 6.18, 0.98], [0.87, 9.96, 8.81], [7.56, 5.94, 1.51], [10.12, 4.38, 0.47], [1.49, 6.06, 3.21], [9.25, 5.98, 4.79], [7.11, 10.43, 9.66], [5.59, 8.86, 6.33], [0.26, 2.89, 3.39], [2.94, 2.89, 0.44], [1.63, 7.13, 10.27], [2.08, 8.2, 6.04], [0.1, 9.1, 3.33], [3.78, 10.15, 0.09], [9.17, 8.33, 0.21], [3.74, 8.72, 3.11], [10.21, 0.51, 0.96]]}}, "density": {"method": "The volume that VASP's r²SCAN+rVV10 gave after the learned potential's quench.", "known_error": "It was 4% from the measured density (root mean square) in 45 oxide glasses and dense films.", "g_per_cm3": 4.57}, "thermal_conductivity": {"method": "Calculated by the harmonic theory of Allen and Feldman, in r²SCAN+rVV10 without spin, by our plane-wave PAW DFT code. That relaxed the cell's atoms again at its volume, to 0.003 eV/Å, and found its force constants by perturbation theory, at 500 eV and Γ. They were interpolated to 4×4×4 wavevectors, with the long-ranged forces of the Born charges. A mode's diffusivity sums its couplings to the others by the heat flux, and we gave that sum's delta function a Gaussian's standard deviation of 1.2 meV, which is four spacings of the lower half of the modes. The modes have Bose–Einstein statistics, and the structure is frozen at every temperature. Anharmonicity, the long free paths of sound waves, any electrons' heat and a film's interfaces are left out.", "known_error": "It usually reads low, and it failed its check on films. For about 55 bulk oxide glasses at room temperature, it gave a median 0.8 of the measured value, and 0.65 to 1.1 for eight in ten. About a quarter of those were measured as diffusivities, which we multiplied by our own heat capacities. For 19 oxide and nitride films the median was 0.8 too, but that range was 0.5 to 1.6, and it predicted the changes between one laboratory's films no better than assuming none. In–Zn and In–Ga–Zn oxides read 0.45 to 0.75, and no oxide of Hf or Zr could be checked. Other temperatures are nearly unchecked, and the cold values can be much lower still, as Si₃N₄'s was at 100 K.", "at_300_k_w_per_m_k": 1.07, "along_x_y_and_z_at_300_k_w_per_m_k": [1.06, 1.11, 1.03], "by_temperature_w_per_m_k": {"100 K": 0.495, "150 K": 0.714, "200 K": 0.872, "250 K": 0.985, "300 K": 1.07, "400 K": 1.17, "500 K": 1.22, "600 K": 1.26}}, "dielectric_response": {"method": "Perturbation theory in r²SCAN+rVV10 by our DFT code, on a shifted 2×2×2 mesh, with the ions' part from the harmonic modes at Γ. One soft mode can dominate that part in a cell.", "known_error": "These weren't themselves checked against measurements. In 356 oxide cells both constants were a median 2% above those of a method in VASP, whose static constant erred by about 25% against measured oxides. That one was 1.6 to 1.8 times too high for five of nine films with much La or Zr, and only 0.4 to 0.6 of the four highest measured constants, those of Nb₂O₅, SrTa₂O₆, LaLuO₃ and a bismuth borate.", "electronic_dielectric_constant": 4.37, "static_dielectric_constant": 20.2, "mean_born_charges_e": {"Al": 3.03, "O": -2.43, "Ti": 4.84, "Zr": 5.12}}, "run_times": ["r²SCAN+rVV10 relaxation, perturbation theory with a field and Allen–Feldman sums in our DFT code (104 atoms): 548 s on 16 vCPUs (AMD EPYC)."]}